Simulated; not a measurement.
{"formula": "C12H17OP", "space_group": "P2_1", "property": "Bader charges", "method": {"name": "r²SCAN+rVV10, with Bader's analysis of the density", "program": "our DFT code", "known_error": "In our tests on over 100 crystals, our DFT code's and VASP's mean charges of an element differed by 0.01 e in the median, and by about 0.3 e at most, in perchlorates, where our DFT code's match a calculation with all the electrons."}, "notes": ["Sites are numbered by element in the order of the structure's list, and are given only where an element's atoms differ by 0.05 e or more.", "A Bader charge is not an oxidation state: in a salt it's usually smaller, and in an alloy it also counts how the atoms share the space.", "Our own script averages the atoms' charges, and gives any maximum of the density on a bond between two like atoms of a non-metal or metalloid to those atoms.", "The remaining notes are on the crystal's structure and ground state.", "In a crystal of molecules, the gap in r²SCAN+rVV10 was typically 35 to 45% narrower than by G₀W₀ in our tests."], "values": {"mean_charges_e": {"C": -0.17, "H": 0.03, "P": 3.05, "O": -1.52}, "charges_of_unlike_sites_e": {"C1": -0.59, "C2": -0.05, "C3": -0.04, "C4": -0.68, "C5": -0.02, "C6": 0.01, "C7": -0.59, "C8": -0.01, "C9": -0.05, "C10": -0.04, "C11": 0.01, "C12": -0.04, "H1": 0.06, "H2": 0.06, "H3": 0.05, "H4": 0.0, "H5": 0.05, "H6": 0.0, "H7": 0.01, "H8": -0.02, "H9": 0.05, "H10": 0.01, "H11": 0.0, "H12": 0.01, "H13": 0.05, "H14": 0.08, "H15": 0.05, "H16": 0.07, "H17": 0.03}, "mean_basin_volumes_Å3": {"C": 10.6, "H": 6.6, "P": 5.6, "O": 19.6}}, "structure": {"cell": {"a": 6.261, "b": 7.313, "c": 11.843, "beta": 100.49}, "sites": [["C", "2a", 0.0023, 0, 0.1368], ["C", "2a", 0.0489, 0.8759, 0.4263], ["C", "2a", 0.1394, 0.8791, 0.5425], ["C", "2a", 0.1521, 0.7805, 0.3491], ["C", "2a", 0.1525, 0.1492, 0.1953], ["C", "2a", 0.242, 0.5373, 0.8732], ["C", "2a", 0.2484, 0.2136, 0.8166], ["C", "2a", 0.3016, 0.0163, 0.8502], ["C", "2a", 0.3338, 0.7878, 0.5822], ["C", "2a", 0.3454, 0.6874, 0.3899], ["C", "2a", 0.3593, 0.3559, 0.9028], ["C", "2a", 0.4364, 0.6913, 0.5062], ["H", "2a", 0.0309, 0.9805, 0.0488], ["H", "2a", 0.0578, 0.9538, 0.6014], ["H", "2a", 0.1024, 0.4481, 0.6031], ["H", "2a", 0.1258, 0.1744, 0.2827], ["H", "2a", 0.1247, 0.2782, 0.1481], ["H", "2a", 0.2068, 0.9204, 0.7907], ["H", "2a", 0.2639, -0.0119, 0.9349], ["H", "2a", 0.2747, 0.5882, 0.7908], ["H", "2a", 0.2935, 0.6417, 0.9383], ["H", "2a", 0.2925, 0.2428, 0.7329], ["H", "2a", 0.3233, 0.1122, 0.2005], ["H", "2a", 0.342, 0.3147, 0.9897], ["H", "2a", 0.4062, 0.7923, 0.6726], ["H", "2a", 0.4209, 0.6103, 0.3295], ["H", "2a", 0.4746, -0.009, 0.8536], ["H", "2a", 0.4135, 0.1186, 0.4627], ["H", "2a", 0.533, 0.3615, 0.9013], ["P", "2a", 0.0409, 0.7679, 0.197], ["O", "2a", 0.1703, 0.6416, 0.1365]], "relaxed_in": "r²SCAN+rVV10", "starting_structure": "a measured one from the Crystallography Open Database"}, "ground_state": {"method": "r²SCAN+rVV10", "program": "our DFT code", "energy_above_hull_meV_per_atom": 91, "magnetic_order": "none"}, "notes_on_the_results": {"notes": ["The remaining notes are on the crystal's structure and ground state.", "Its volume ends 8% smaller than in the measured structure from which it began. The calculation leaves out thermal and zero-point expansion."]}, "run_times": {"this_property": ["Our DFT code, r²SCAN+rVV10 single point with Bader charges (62 atoms, 72 k-points): 32 s on 16 vCPUs (AMD EPYC)."]}}